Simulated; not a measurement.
{"material": "amorphous SiO₂/largely crystalline HfO₂ with an oxide layer of 50% Ga and 50% In", "family": "dipole layers between amorphous silica and largely crystalline hafnia", "design": {"dopant": "Ga", "codopant": "In", "share": 50}, "added_cations_1e14_per_cm2": {"Ga": 3.63, "In": 3.63}, "method": "Learned potentials made this structure. NEP89 quenched the two films, and PET-MAD relaxed them, and then, with every mass set to 25 u, melted the middle of the stack at 5000 K, held it at 3200 K for 4.5 ps, cooled it to 1400 K in 9 ps and then to 100 K, and relaxed it. r²SCAN at 500 eV (PAW, Γ point, dipole correction) then relaxed it for up to 12 steps, towards 0.12 eV/Å. Atoms tagged 0 stayed where the potentials put them, and those tagged 2 moved as one body. The undoped stacks' and crystalline oxides' values were calculated beforehand in the DFT code, with the same PAW files. A threshold shift is the vacuum step of a blank, which is the same stack with a layer of HfO₂, less this stack's.", "check_against_measurements": "This method missed its check: for six elements, differences between mean shifts were 0.32 V off, where 0.25 was allowed and predicting no change gives 0.44. That supports a large change's direction, and not its size. The other quantities are unchecked. No measured shift was compared for Ga. No measured shift was compared for In.", "limits": "There is no silicon channel, gate metal or fixed charge, and the layer was put at the interface by hand. The potentials have no explicit long-range electrostatics. PET-MAD's energies favour large dipoles more than r²SCAN's do, so it probably exaggerates differences between layers. The slab's free faces can set its gap. The melt's height is fixed by an assumed volume for each oxide, which the added thickness mostly repeats.", "note": "This is one small glass. Its step scatters from glass to glass by 0.6 to 1.2 V, depending on the layer, so only the mean of many is a prediction. A state's shares are as the DFT code divides it among the atoms, and another division would give other shares.", "zero_of_the_shifts": "The blank only adds HfO₂ to HfO₂, which should shift nothing, yet its vacuum step lies 0.26 ± 0.05 V from that of the stack with no layer, for an unknown cause. So the zero of these shifts is unsure by about that much, and those from the blank were mostly more negative than the measured ones. This layer's mean shift is negative from the blank and positive from the stack with no layer, so the calculation doesn't show which way it moves a threshold.", "threshold_shift_of_all_cells_V": {"mean": -0.091, "standard_error": 0.069, "cells": 128, "mean_from_the_stack_with_no_layer": 0.173}, "r2SCAN": {"vacuum_step_hafnia_less_silica_eV": -0.74, "slab_gap_eV": 2.48, "highest_filled_state_shares": {"O": 0.95, "Si": 0.0, "Hf": 0.05, "Ga": 0.0, "In": 0.0}, "lowest_empty_state_shares": {"O": 0.54, "Si": 0.03, "Hf": 0.06, "Ga": 0.07, "In": 0.3}, "threshold_shift_V": -1.263, "largest_force_left_eV_per_angstrom": 0.057, "dopants": {"Ga": {"effective_coordination_number": 4.18, "oxygen_bond_angstrom": 1.885, "share_of_its_oxygens_on_Si": 0.38, "share_of_its_oxygens_on_Hf": 0.56}, "In": {"effective_coordination_number": 5.05, "oxygen_bond_angstrom": 2.162, "share_of_its_oxygens_on_Si": 0.42, "share_of_its_oxygens_on_Hf": 0.74}}, "Si_O_Si_bridges": 40, "oxygens_on_one_Si": 16, "O_O_bonds": 0}, "structure_from_the_learned_potentials": {"cell_angstrom": [10.5, 10.5, 30.0], "elements": "O O Si O Si Si Si O O O O Si O O O O O O O Si O Si O Si O Si Si O O Si O Si O O O O O Si O O Si O Si Si O O Si O O O O Si Si O O O Si O Si O O O O O O O O Si O Si Si O Hf O O Hf O Hf O O Hf O Hf O O O O O Hf Hf O O Hf O O O O Hf O O Hf O O O O O O O Hf Hf O O O O Hf O Hf O Hf Hf O O Hf Hf Hf O O Hf O O Hf O Hf O O O O Hf O Hf O O O O Ga O Ga Ga O O Ga O O In In O In O O O In O O O", "tags": "01110001101101101001010101101101101111000100010111111011000110001001110122111111122221211221121121211211112212212122222112221121222221112211212111111111111111111111", "positions_angstrom": [[1.367, 3.552, 9.413], [6.386, 4.995, 13.522], [6.756, 5.062, 9.958], [5.098, 7.626, 13.323], [2.68, 0.043, 7.618], [1.785, 3.06, 7.917], [7.221, 2.867, 6.302], [1.304, 2.189, 18.264], [9.03, 9.79, 11.411], [1.906, 1.447, 7.85], [6.558, 8.854, 11.682], [5.506, 1.358, 15.424], [5.672, 4.278, 9.005], [10.352, 4.47, 18.894], [6.049, 6.251, 10.941], [3.459, 10.0, 8.964], [2.304, 6.213, 14.878], [0.466, 3.497, 6.992], [2.461, 7.602, 8.944], [1.837, 5.349, 16.17], [6.526, 1.433, 5.901], [0.672, 0.406, 16.038], [8.234, 2.994, 7.654], [7.492, 10.007, 10.948], [9.153, 5.465, 6.924], [5.468, 7.612, 11.67], [6.78, 2.552, 11.759], [6.089, 9.77, 7.135], [7.05, 1.019, 11.326], [5.211, 4.455, 14.502], [8.081, 5.749, 9.242], [10.346, 8.847, 11.146], [0.252, 4.778, 15.994], [5.876, 3.805, 6.515], [6.969, 1.27, 19.276], [9.83, 7.302, 10.997], [7.247, 3.737, 10.761], [1.842, 4.043, 10.847], [10.291, 7.312, 8.237], [7.688, 7.738, 7.712], [4.943, 3.433, 7.826], [2.337, 2.867, 11.926], [8.811, 6.591, 8.045], [9.366, 3.856, 6.772], [3.839, 0.305, 6.47], [4.036, 8.143, 11.063], [5.399, 0.698, 6.867], [0.565, 4.918, 11.214], [10.087, 7.333, 15.461], [6.444, 9.293, 19.11], [1.703, 10.306, 17.157], [10.108, 5.993, 11.911], [9.474, 5.845, 15.781], [5.242, 8.067, 8.925], [8.667, 5.336, 12.225], [3.361, 4.73, 10.937], [3.756, 8.474, 9.496], [8.5, 3.417, 5.382], [6.584, 8.789, 8.302], [2.768, 4.05, 16.275], [1.191, 1.879, 15.637], [1.533, 9.385, 7.322], [3.312, 3.668, 7.615], [7.314, 9.8, 9.351], [5.15, 2.735, 11.936], [0.505, 9.265, 9.714], [5.182, 1.82, 8.057], [7.915, 4.514, 13.379], [8.633, 4.91, 14.766], [3.802, 3.627, 12.108], [1.046, 8.33, 8.5], [0.878, 8.908, 12.382], [8.419, 9.659, 23.083], [4.921, 0.595, 24.61], [1.439, 6.926, 20.197], [5.093, 0.412, 19.604], [1.592, 1.622, 20.725], [1.115, 7.963, 14.128], [9.685, 0.674, 16.7], [9.761, 1.228, 19.591], [8.355, 10.255, 19.014], [10.167, 5.527, 22.802], [1.415, 4.408, 23.087], [3.169, 0.271, 22.799], [3.168, 5.519, 22.792], [7.487, 8.192, 14.819], [10.169, 0.276, 22.791], [8.417, 3.376, 17.666], [1.176, 0.258, 19.328], [6.669, 6.995, 24.184], [1.417, 0.593, 24.612], [5.03, 5.641, 15.6], [2.886, 2.248, 16.987], [1.414, 3.036, 24.562], [3.091, 4.431, 18.959], [4.066, 1.943, 18.602], [4.914, 3.037, 24.565], [8.208, 5.047, 19.02], [3.167, 2.993, 22.605], [6.575, 6.563, 18.838], [6.652, 7.915, 20.512], [8.416, 5.847, 24.618], [4.913, 9.349, 21.004], [3.24, 9.83, 19.072], [10.274, 9.249, 18.994], [1.445, 9.38, 20.939], [10.168, 8.25, 22.605], [6.668, 8.248, 22.601], [4.807, 5.449, 19.331], [10.169, 6.997, 24.19], [4.918, 5.846, 24.607], [4.731, 4.285, 20.944], [10.169, 3.0, 22.604], [1.458, 4.189, 20.946], [3.169, 6.992, 24.18], [3.168, 8.245, 22.596], [10.17, 1.744, 24.185], [6.67, 0.276, 22.794], [6.669, 1.742, 24.189], [3.272, 2.889, 20.509], [8.396, 9.334, 20.864], [8.42, 0.594, 24.611], [1.418, 9.659, 23.083], [3.169, 1.742, 24.19], [10.346, 2.989, 20.493], [6.269, 4.158, 18.598], [8.418, 8.289, 24.557], [3.255, 8.171, 20.432], [4.918, 8.287, 24.554], [8.42, 3.035, 24.559], [4.918, 4.404, 23.086], [6.669, 5.523, 22.795], [8.419, 4.411, 23.089], [3.824, 7.314, 18.609], [8.529, 6.068, 17.086], [8.585, 4.051, 20.76], [1.42, 8.287, 24.556], [4.92, 9.658, 23.083], [4.622, 1.506, 21.057], [10.236, 7.991, 20.544], [1.42, 5.846, 24.613], [8.135, 9.012, 17.415], [6.663, 2.997, 22.608], [5.125, 8.318, 16.046], [6.814, 2.528, 17.944], [7.738, 2.908, 13.065], [5.935, 9.022, 14.373], [1.492, 5.389, 19.148], [0.344, 9.81, 14.877], [1.685, 6.283, 17.459], [4.032, 7.046, 14.883], [4.01, 0.982, 15.927], [5.504, 2.971, 15.069], [6.828, 7.462, 16.946], [10.235, 2.873, 17.045], [8.643, 6.799, 20.198], [3.262, 8.784, 17.154], [0.351, 6.38, 13.248], [4.897, 6.86, 20.815], [3.905, 4.376, 13.538], [8.981, 9.284, 15.632], [6.541, 1.27, 16.656], [5.939, 0.318, 14.245], [2.857, 8.567, 15.044]]}, "structure_after_r2SCAN": {"cell_angstrom": [10.5, 10.5, 30.0], "elements": "O O Si O Si Si Si O O O O Si O O O O O O O Si O Si O Si O Si Si O O Si O Si O O O O O Si O O Si O Si Si O O Si O O O O Si Si O O O Si O Si O O O O O O O O Si O Si Si O Hf O O Hf O Hf O O Hf O Hf O O O O O Hf Hf O O Hf O O O O Hf O O Hf O O O O O O O Hf Hf O O O O Hf O Hf O Hf Hf O O Hf Hf Hf O O Hf O O Hf O Hf O O O O Hf O Hf O O O O Ga O Ga Ga O O Ga O O In In O In O O O In O O O", "tags": "01110001101101101001010101101101101111000100010111111011000110001001110122111111122221211221121121211211112212212122222112221121222221112211212111111111111111111111", "positions_angstrom": [[1.367, 3.552, 9.413], [6.399, 5.01, 13.544], [6.751, 5.076, 9.972], [5.124, 7.655, 13.37], [2.68, 0.043, 7.618], [1.785, 3.06, 7.917], [7.221, 2.867, 6.302], [1.474, 2.073, 18.386], [9.033, 9.721, 11.406], [1.906, 1.447, 7.85], [6.553, 8.87, 11.672], [5.592, 1.377, 15.502], [5.672, 4.278, 9.005], [10.565, 4.428, 18.986], [6.046, 6.263, 10.961], [3.459, 10.0, 8.964], [2.312, 6.185, 14.882], [0.466, 3.497, 6.992], [2.461, 7.602, 8.944], [1.868, 5.391, 16.218], [6.526, 1.433, 5.901], [0.833, 0.345, 16.173], [8.234, 2.994, 7.654], [7.509, 9.998, 10.95], [9.153, 5.465, 6.924], [5.474, 7.636, 11.707], [6.827, 2.56, 11.762], [6.089, 9.77, 7.135], [7.122, 1.028, 11.332], [5.221, 4.427, 14.502], [8.081, 5.749, 9.242], [10.374, 8.818, 11.16], [0.282, 4.844, 16.122], [5.876, 3.805, 6.515], [7.101, 1.174, 19.321], [9.924, 7.25, 10.992], [7.266, 3.754, 10.762], [1.849, 3.984, 10.869], [10.291, 7.312, 8.237], [7.688, 7.738, 7.712], [4.943, 3.433, 7.826], [2.376, 2.774, 11.887], [8.811, 6.591, 8.045], [9.366, 3.856, 6.772], [3.839, 0.305, 6.47], [4.04, 8.149, 11.069], [5.399, 0.698, 6.867], [0.574, 4.823, 11.314], [10.096, 7.347, 15.498], [6.6, 9.171, 19.218], [1.752, 10.105, 17.301], [10.148, 5.965, 11.959], [9.476, 5.867, 15.856], [5.242, 8.067, 8.925], [8.685, 5.356, 12.272], [3.358, 4.688, 10.958], [3.756, 8.474, 9.496], [8.5, 3.417, 5.382], [6.584, 8.789, 8.302], [2.756, 4.083, 16.391], [1.414, 1.808, 15.812], [1.533, 9.385, 7.322], [3.312, 3.668, 7.615], [7.314, 9.8, 9.351], [5.19, 2.704, 11.907], [0.505, 9.265, 9.714], [5.182, 1.82, 8.057], [7.934, 4.535, 13.43], [8.665, 4.912, 14.821], [3.823, 3.559, 12.099], [1.046, 8.33, 8.5], [0.878, 8.914, 12.414], [8.599, 9.589, 23.256], [5.101, 0.524, 24.784], [1.607, 6.862, 20.317], [5.23, 0.322, 19.715], [1.758, 1.56, 20.866], [1.138, 7.971, 14.175], [9.837, 0.685, 16.797], [9.922, 1.184, 19.749], [8.544, 10.206, 19.202], [10.347, 5.457, 22.975], [1.595, 4.338, 23.26], [3.349, 0.201, 22.972], [3.348, 5.448, 22.966], [7.499, 8.279, 15.008], [10.349, 0.206, 22.964], [8.597, 3.34, 17.8], [1.354, 0.172, 19.481], [6.849, 6.924, 24.357], [1.597, 0.523, 24.785], [4.983, 5.58, 15.602], [3.055, 2.321, 17.165], [1.594, 2.965, 24.735], [3.252, 4.347, 19.051], [4.202, 1.869, 18.771], [5.094, 2.966, 24.738], [8.376, 5.003, 19.139], [3.347, 2.922, 22.778], [6.737, 6.495, 19.035], [6.81, 7.849, 20.697], [8.596, 5.776, 24.791], [5.102, 9.273, 21.15], [3.368, 9.714, 19.216], [10.441, 9.196, 19.192], [1.626, 9.307, 21.118], [10.348, 8.179, 22.778], [6.848, 8.178, 22.774], [4.98, 5.372, 19.508], [10.349, 6.927, 24.363], [5.098, 5.775, 24.78], [4.886, 4.202, 21.098], [10.349, 2.93, 22.777], [1.641, 4.128, 21.103], [3.349, 6.921, 24.353], [3.348, 8.174, 22.77], [10.35, 1.673, 24.358], [6.85, 0.205, 22.967], [6.849, 1.671, 24.362], [3.454, 2.794, 20.684], [8.547, 9.271, 21.035], [8.6, 0.523, 24.784], [1.598, 9.588, 23.256], [3.349, 1.671, 24.363], [10.529, 2.94, 20.664], [6.435, 4.095, 18.732], [8.598, 8.218, 24.73], [3.432, 8.102, 20.626], [5.098, 8.216, 24.728], [8.6, 2.965, 24.732], [5.098, 4.333, 23.26], [6.849, 5.452, 22.968], [8.599, 4.34, 23.262], [3.977, 7.186, 18.821], [8.554, 6.07, 17.176], [8.78, 4.008, 20.877], [1.6, 8.217, 24.729], [5.1, 9.587, 23.256], [4.795, 1.397, 21.193], [10.408, 7.924, 20.724], [1.6, 5.776, 24.786], [8.375, 9.013, 17.569], [6.843, 2.926, 22.781], [5.142, 8.237, 16.216], [6.992, 2.482, 18.035], [7.761, 2.932, 13.078], [5.911, 9.012, 14.559], [1.688, 5.353, 19.246], [0.431, 9.814, 14.964], [1.858, 6.379, 17.506], [4.065, 7.018, 14.921], [4.123, 1.051, 16.08], [5.58, 2.969, 15.08], [6.911, 7.597, 17.226], [10.426, 2.85, 17.179], [8.842, 6.743, 20.322], [3.166, 8.467, 17.33], [0.38, 6.388, 13.287], [5.074, 6.78, 21.01], [3.922, 4.286, 13.535], [9.029, 9.379, 15.716], [6.706, 1.315, 16.664], [5.939, 0.295, 14.332], [2.898, 8.513, 15.123]]}, "run_times": ["melt and quench of 2 cells with the learned potential PET-MAD, 64 runs (164 atoms): 2,065 to 4,685 s each on 4 vCPUs (AMD EPYC, Intel Xeon).", "r²SCAN relaxation, 128 runs (164 atoms): 97 to 764 s each on 16 vCPUs (AMD EPYC, Intel Xeon).", "HSE06 single point, 4 runs (164 atoms): 404 to 773 s each on 16 vCPUs (AMD EPYC, Intel Xeon)."]}